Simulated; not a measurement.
{"formula": "Ag2CoCl4", "space_group": "I-42m", "property": "band gap", "method": {"name": "HSE06, without phonons or spin–orbit coupling", "program": "dft", "known_error": "In our tests on 44 magnetic insulators of 3d metals, HSE06 missed the measured gap, mostly an edge of absorption, by 0.7 eV on average, and was usually too wide."}, "notes": ["The least direct gap is taken within one spin.", "Excitations within a partly filled d shell can absorb light far below this gap.", "Coordinates of k are in the reciprocal axes of the conventional cell.", "The remaining notes are on the crystal's structure and ground state.", "r²SCAN+U+rVV10 can choose the wrong magnetic order, or give one to a crystal that really has none."], "caution": "The crystal's structure or ground state is in some doubt; see the notes after the results.", "structure": {"cell": {"a": 6.568, "c": 7.856}, "sites": [["Ag", "4d", 0, 0.5, 0.25], ["Co", "2a", 0, 0, 0], ["Cl", "8i", 0.23, 0.23, 0.1061]], "relaxed_in": "r²SCAN+U+rVV10 (U = 2.3 eV on Co)", "starting_structure": "a calculated one, made by putting other elements into a structure from the Materials Project or the Crystallography Open Database and relaxing it with the learned potential PET-OMat"}, "values": {"band_gap_eV": 3.6, "gap_type": "between opposite spins", "valence_top_at": "zone-boundary point k = (0, 0, 1)", "conduction_bottom_at": "Γ", "least_direct_gap_eV": 3.73, "least_direct_gap_at": "Γ", "sizes_of_the_largest_moments_within_atomic_spheres_μB": {"Co": 2.62}}, "ground_state": {"method": "r²SCAN+U+rVV10", "program": "dft", "energy_above_hull_meV_per_atom": 75, "band_gap_eV": 2.54, "magnetic_order": "ferromagnetic", "kind_of_order_is_decided_in_this_method": false}, "notes_on_the_results": {"notes": ["The valence top is in the minority spin, and the conduction bottom in the other.", "The remaining notes are on the crystal's structure and ground state.", "The crystal's relaxation moved far from the starting structure.", "The magnetic order is undecided, since the lowest states are too close to rank with confidence.", "The gap depends on the order: in r²SCAN+U+rVV10 and on the same k-points, another state, with opposed spins and no net moment, has a gap that is 0.06 eV wider."]}, "run_times": {"this_property": ["HSE06 single point with band energies (7 atoms, 75 k-points, bands at 6 k-points, spin-polarised): 34 s on 16 vCPUs (Intel Xeon)."]}}